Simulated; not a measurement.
{"material": "amorphous SiO₂/largely crystalline HfO₂ with an oxide layer of 50% Al and 50% In", "family": "dipole layers between amorphous silica and largely crystalline hafnia", "design": {"dopant": "Al", "codopant": "In", "share": 50}, "added_cations_1e14_per_cm2": {"Al": 3.63, "In": 3.63}, "method": "Learned potentials made this structure. NEP89 quenched the two films, and PET-MAD relaxed them, and then, with every mass set to 25 u, melted the middle of the stack at 5000 K, held it at 3200 K for 4.5 ps, cooled it to 1400 K in 9 ps and then to 100 K, and relaxed it. r²SCAN at 500 eV (PAW, Γ point, dipole correction) then relaxed it for up to 12 steps, towards 0.12 eV/Å. Atoms tagged 0 stayed where the potentials put them, and those tagged 2 moved as one body. The undoped stacks' and crystalline oxides' values were calculated beforehand in the DFT code, with the same PAW files. A threshold shift is the vacuum step of a blank, which is the same stack with a layer of HfO₂, less this stack's.", "check_against_measurements": "This method missed its check: for six elements, differences between mean shifts were 0.32 V off, where 0.25 was allowed and predicting no change gives 0.44. That supports a large change's direction, and not its size. The other quantities are unchecked. Measured with Al alone, in other stacks: +40 mV for each 10¹⁴/cm² (Suarez-Segovia et al., IEEE Electron Device Letters), and +0.12 V for 0.56 nm of its oxide (Zheng et al., IEEE Transactions on Electron Devices, 2022). No measured shift was compared for In.", "limits": "There is no silicon channel, gate metal or fixed charge, and the layer was put at the interface by hand. The potentials have no explicit long-range electrostatics. PET-MAD's energies favour large dipoles more than r²SCAN's do, so it probably exaggerates differences between layers. The slab's free faces can set its gap. The melt's height is fixed by an assumed volume for each oxide, which the added thickness mostly repeats.", "note": "This is one small glass. Its step scatters from glass to glass by 0.6 to 1.2 V, depending on the layer, so only the mean of many is a prediction. A state's shares are as the DFT code divides it among the atoms, and another division would give other shares.", "zero_of_the_shifts": "The blank only adds HfO₂ to HfO₂, which should shift nothing, yet its vacuum step lies 0.26 ± 0.05 V from that of the stack with no layer, for an unknown cause. So the zero of these shifts is unsure by about that much, and those from the blank were mostly more negative than the measured ones.", "threshold_shift_of_all_cells_V": {"mean": 0.037, "standard_error": 0.075, "cells": 128, "mean_from_the_stack_with_no_layer": 0.302}, "r2SCAN": {"vacuum_step_hafnia_less_silica_eV": 0.781, "slab_gap_eV": 2.237, "highest_filled_state_shares": {"O": 0.95, "Si": 0.0, "Hf": 0.03, "Al": 0.01, "In": 0.0}, "lowest_empty_state_shares": {"O": 0.58, "Si": 0.42, "Hf": 0.0, "Al": 0.0, "In": 0.01}, "threshold_shift_V": -2.404, "largest_force_left_eV_per_angstrom": 0.049, "dopants": {"Al": {"effective_coordination_number": 4.05, "oxygen_bond_angstrom": 1.789, "share_of_its_oxygens_on_Si": 0.07, "share_of_its_oxygens_on_Hf": 0.87}, "In": {"effective_coordination_number": 4.57, "oxygen_bond_angstrom": 2.11, "share_of_its_oxygens_on_Si": 0.41, "share_of_its_oxygens_on_Hf": 0.76}}, "Si_O_Si_bridges": 42, "oxygens_on_one_Si": 11, "O_O_bonds": 0}, "structure_from_the_learned_potentials": {"cell_angstrom": [10.5, 10.5, 29.0], "elements": "O Si O Si O O O Si Si Si Si O O O O O O O Si O O O O O O O O Si Si O O O Si Si Si Si O O O O O Si O Si Si O O Si O O O Si Si Si O O Si O O O O O O O O O O Si Si O O Si O O O O Hf O Hf O Hf O O O O O O O Hf O O O O Hf O Hf Hf Hf Hf Hf O O O O O O O O Hf Hf O O O O O O O O Hf Hf O O Hf O Hf O O Hf O Hf O Hf O O Hf O Hf O Hf Hf O Hf O O O Al Al In O In O O O O O O Al O O In Al O In O", "tags": "11100011011101111000110011011101001011001111000111100000000100000100000112211211111112122112122122112222121111211122211212222222211211212212112211111111111111111111", "positions_angstrom": [[7.644, 6.761, 12.794], [4.091, 9.992, 14.193], [7.042, 4.193, 12.223], [8.991, 2.382, 6.563], [5.299, 9.043, 7.462], [9.316, 6.219, 5.477], [5.499, 0.033, 14.749], [8.525, 0.72, 11.951], [4.609, 7.704, 8.045], [2.942, 1.795, 12.555], [7.563, 3.304, 13.472], [1.693, 10.165, 10.29], [9.418, 9.768, 7.824], [10.425, 9.504, 15.802], [7.189, 5.623, 10.17], [3.532, 3.203, 13.025], [4.198, 5.256, 9.809], [3.86, 3.095, 8.35], [1.38, 1.75, 6.922], [6.755, 5.609, 5.469], [0.07, 3.598, 11.711], [4.713, 7.762, 9.643], [10.026, 8.776, 5.476], [5.055, 3.831, 6.21], [8.788, 4.179, 14.175], [8.399, 1.397, 10.401], [8.08, 2.36, 7.917], [4.29, 6.604, 10.71], [0.482, 4.831, 10.758], [1.545, 4.082, 14.704], [10.437, 7.407, 7.675], [8.537, 2.043, 12.895], [5.292, 5.45, 6.143], [2.692, 6.386, 6.494], [2.595, 0.836, 9.662], [8.342, 5.941, 9.103], [5.371, 6.32, 11.852], [9.758, 5.406, 9.791], [0.071, 2.704, 6.835], [8.96, 0.892, 5.858], [1.788, 4.386, 9.841], [1.75, 7.157, 12.47], [1.5, 1.579, 13.374], [0.51, 9.557, 11.186], [9.948, 10.167, 6.326], [8.339, 5.241, 7.662], [8.464, 3.611, 5.644], [7.796, 1.263, 8.999], [10.023, 0.139, 11.873], [1.038, 8.617, 12.352], [6.353, 2.814, 14.318], [4.161, 2.634, 6.828], [5.199, 0.071, 7.977], [8.218, 5.172, 6.043], [0.951, 0.298, 6.324], [2.693, 2.35, 6.156], [10.4, 7.28, 6.044], [2.547, 5.174, 7.587], [3.906, 0.121, 8.955], [10.172, 8.684, 10.113], [8.208, 7.57, 8.944], [5.4, 6.366, 7.51], [3.919, 6.022, 5.46], [6.625, 0.3, 8.685], [1.715, 1.569, 8.485], [2.912, 1.819, 10.9], [4.995, 1.237, 6.851], [9.597, 8.398, 8.674], [3.162, 4.442, 8.915], [3.12, 7.67, 7.388], [1.366, 6.71, 5.642], [6.882, 5.733, 11.779], [10.248, 6.538, 15.578], [1.915, 9.664, 23.536], [1.916, 6.166, 23.54], [4.926, 5.182, 18.475], [8.75, 2.391, 17.001], [1.913, 2.664, 23.536], [8.482, 9.684, 16.505], [2.818, 6.428, 19.763], [1.781, 0.923, 19.251], [3.833, 5.414, 15.363], [5.021, 0.59, 17.632], [9.795, 4.222, 17.292], [1.235, 1.178, 17.485], [4.32, 4.417, 21.527], [10.309, 8.073, 18.073], [9.57, 4.422, 21.525], [3.066, 7.915, 23.112], [1.708, 4.46, 18.293], [5.362, 9.929, 19.789], [9.573, 7.914, 21.527], [6.207, 2.214, 19.89], [3.062, 0.915, 23.109], [6.841, 0.917, 21.723], [0.106, 3.104, 13.692], [0.48, 9.664, 22.007], [5.731, 6.166, 22.011], [1.657, 7.919, 19.189], [8.758, 7.889, 19.467], [9.567, 0.921, 21.524], [1.595, 4.417, 21.722], [9.606, 9.668, 23.475], [9.604, 2.669, 23.476], [7.472, 6.384, 19.407], [9.608, 6.166, 23.482], [7.711, 0.806, 15.797], [1.979, 7.28, 16.889], [3.525, 7.297, 15.466], [3.4, 4.566, 19.417], [6.845, 4.418, 21.721], [3.709, 0.378, 12.887], [7.584, 8.35, 17.744], [0.078, 6.261, 19.874], [4.316, 0.916, 21.526], [7.167, 6.166, 23.539], [4.357, 9.667, 23.484], [2.981, 7.145, 11.42], [10.27, 4.254, 19.26], [8.312, 0.917, 23.108], [0.752, 9.671, 19.968], [4.357, 6.164, 23.48], [8.316, 7.915, 23.111], [1.6, 7.916, 21.72], [3.063, 4.414, 23.11], [7.164, 2.668, 23.538], [6.847, 7.915, 21.722], [5.727, 2.667, 22.01], [7.166, 9.665, 23.537], [8.033, 1.093, 19.858], [0.724, 2.595, 19.959], [5.728, 9.665, 22.011], [6.915, 2.929, 17.032], [3.416, 2.197, 19.361], [0.477, 2.667, 22.007], [2.864, 9.754, 15.226], [8.314, 4.417, 23.11], [1.591, 0.916, 21.72], [5.707, 1.753, 15.97], [0.479, 6.167, 22.011], [8.796, 2.857, 19.152], [6.274, 6.554, 17.774], [4.322, 7.922, 21.529], [4.354, 2.666, 23.479], [8.142, 9.634, 20.113], [0.388, 7.934, 16.398], [4.897, 1.182, 19.395], [8.36, 6.277, 14.788], [7.367, 10.168, 12.137], [6.666, 8.883, 13.557], [0.772, 6.022, 11.855], [6.921, 5.878, 16.137], [4.6, 8.412, 13.893], [2.161, 7.043, 14.005], [10.138, 2.031, 15.341], [3.876, 2.499, 15.69], [4.614, 9.44, 18.211], [7.979, 8.41, 14.98], [8.791, 0.598, 18.042], [1.023, 5.074, 16.431], [3.393, 3.822, 14.68], [4.8, 7.977, 17.178], [1.274, 0.646, 15.527], [2.888, 9.487, 18.687]]}, "structure_after_r2SCAN": {"cell_angstrom": [10.5, 10.5, 29.0], "elements": "O Si O Si O O O Si Si Si Si O O O O O O O Si O O O O O O O O Si Si O O O Si Si Si Si O O O O O Si O Si Si O O Si O O O Si Si Si O O Si O O O O O O O O O O Si Si O O Si O O O O Hf O Hf O Hf O O O O O O O Hf O O O O Hf O Hf Hf Hf Hf Hf O O O O O O O O Hf Hf O O O O O O O O Hf Hf O O Hf O Hf O O Hf O Hf O Hf O O Hf O Hf O Hf Hf O Hf O O O Al Al In O In O O O O O O Al O O In Al O In O", "tags": "11100011011101111000110011011101001011001111000111100000000100000100000112211211111112122112122122112222121111211122211212222222211211212212112211111111111111111111", "positions_angstrom": [[7.778, 6.683, 12.599], [4.366, 9.828, 13.955], [7.208, 4.114, 12.114], [8.991, 2.382, 6.563], [5.299, 9.043, 7.462], [9.316, 6.219, 5.477], [5.783, -0.112, 14.468], [8.665, 0.617, 11.857], [4.609, 7.704, 8.045], [3.202, 1.662, 12.431], [7.76, 3.222, 13.352], [1.748, 10.11, 10.266], [9.418, 9.768, 7.824], [10.772, 9.321, 15.538], [7.139, 5.567, 10.072], [3.876, 3.03, 12.876], [4.258, 5.224, 9.747], [3.86, 3.095, 8.35], [1.38, 1.75, 6.922], [6.755, 5.609, 5.469], [0.123, 3.462, 11.572], [4.758, 7.735, 9.642], [10.026, 8.776, 5.476], [5.055, 3.831, 6.21], [9.036, 4.057, 14.007], [8.614, 1.259, 10.286], [8.08, 2.36, 7.917], [4.355, 6.539, 10.685], [0.483, 4.781, 10.738], [1.855, 3.903, 14.496], [10.437, 7.407, 7.675], [8.647, 1.936, 12.77], [5.292, 5.45, 6.143], [2.692, 6.386, 6.494], [2.599, 0.812, 9.638], [8.342, 5.941, 9.103], [5.409, 6.181, 11.83], [9.755, 5.422, 9.807], [0.071, 2.704, 6.835], [8.96, 0.892, 5.858], [1.8, 4.409, 9.82], [1.83, 7.033, 12.443], [1.764, 1.449, 13.223], [0.598, 9.472, 11.183], [9.948, 10.167, 6.326], [8.339, 5.241, 7.662], [8.464, 3.611, 5.644], [7.843, 1.213, 8.969], [10.172, 0.064, 11.912], [1.12, 8.489, 12.309], [6.549, 2.744, 14.198], [4.161, 2.634, 6.828], [5.199, 0.071, 7.977], [8.218, 5.172, 6.043], [0.951, 0.298, 6.324], [2.693, 2.35, 6.156], [10.4, 7.28, 6.044], [2.547, 5.174, 7.587], [3.906, 0.121, 8.955], [10.209, 8.66, 10.097], [8.208, 7.57, 8.944], [5.4, 6.366, 7.51], [3.919, 6.022, 5.46], [6.625, 0.3, 8.685], [1.715, 1.569, 8.485], [2.998, 1.813, 10.808], [4.995, 1.237, 6.851], [9.597, 8.398, 8.674], [3.162, 4.442, 8.915], [3.12, 7.67, 7.388], [1.366, 6.71, 5.642], [6.935, 5.637, 11.698], [10.586, 6.366, 15.344], [2.459, 9.377, 23.236], [2.46, 5.879, 23.24], [5.333, 4.924, 18.182], [9.07, 2.216, 16.793], [2.457, 2.377, 23.236], [8.838, 9.483, 16.283], [3.256, 6.139, 19.474], [2.245, 0.644, 18.969], [4.164, 5.235, 15.111], [5.43, 0.331, 17.404], [10.164, 4.019, 17.045], [1.64, 0.954, 17.236], [4.864, 4.129, 21.227], [10.701, 7.859, 17.8], [10.113, 4.135, 21.226], [3.61, 7.628, 22.812], [2.138, 4.181, 18.007], [5.869, 9.627, 19.509], [10.117, 7.627, 21.227], [6.699, 1.912, 19.611], [3.606, 0.628, 22.809], [7.384, 0.63, 21.423], [0.353, 2.97, 13.557], [1.024, 9.377, 21.707], [6.274, 5.879, 21.711], [2.097, 7.642, 18.901], [9.199, 7.589, 19.211], [10.11, 0.634, 21.224], [2.139, 4.129, 21.422], [10.15, 9.381, 23.175], [10.148, 2.382, 23.176], [7.894, 6.092, 19.13], [10.152, 5.879, 23.182], [7.989, 0.583, 15.585], [2.353, 7.08, 16.672], [3.907, 7.115, 15.269], [3.84, 4.28, 19.152], [7.388, 4.13, 21.421], [3.944, 0.214, 12.651], [7.974, 8.093, 17.488], [0.55, 6.002, 19.553], [4.86, 0.629, 21.226], [7.711, 5.879, 23.24], [4.901, 9.38, 23.184], [2.987, 7.015, 11.312], [10.724, 3.98, 19.001], [8.855, 0.63, 22.808], [1.218, 9.403, 19.67], [4.901, 5.876, 23.18], [8.86, 7.628, 22.811], [2.144, 7.628, 21.42], [3.606, 4.127, 22.81], [7.708, 2.381, 23.238], [7.391, 7.628, 21.422], [6.27, 2.38, 21.71], [7.71, 9.378, 23.237], [8.54, 0.802, 19.604], [1.203, 2.321, 19.666], [6.272, 9.378, 21.711], [7.234, 2.729, 16.844], [3.881, 1.919, 19.114], [1.021, 2.379, 21.707], [3.17, 9.587, 15.006], [8.858, 4.13, 22.81], [2.135, 0.628, 21.42], [6.017, 1.551, 15.8], [1.023, 5.88, 21.711], [9.244, 2.6, 18.897], [6.684, 6.296, 17.522], [4.866, 7.634, 21.229], [4.898, 2.378, 23.179], [8.642, 9.35, 19.843], [0.775, 7.761, 16.128], [5.354, 0.888, 19.205], [8.699, 6.162, 14.56], [7.518, 10.042, 11.923], [6.935, 8.726, 13.374], [0.793, 5.9, 11.907], [7.228, 5.667, 15.83], [4.867, 8.247, 13.66], [2.378, 6.936, 13.923], [10.404, 1.842, 15.122], [4.143, 2.264, 15.524], [5.068, 9.175, 17.968], [8.332, 8.258, 14.713], [9.229, 0.378, 17.757], [1.377, 4.928, 16.228], [3.725, 3.618, 14.529], [5.2, 7.728, 16.904], [1.592, 0.479, 15.292], [3.356, 9.224, 18.434]]}, "run_times": ["melt and quench of 2 cells with the learned potential PET-MAD, 64 runs (164 atoms): 1,983 to 5,738 s each on 4 vCPUs (AMD EPYC, Intel Xeon).", "r²SCAN relaxation, 128 runs (164 atoms): 97 to 1,461 s each on 16 vCPUs (AMD EPYC, Intel Xeon).", "HSE06 single point, 4 runs (164 atoms): 412 to 609 s each on 16 vCPUs (AMD EPYC)."]}